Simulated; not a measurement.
{"formula": "Hf5RuRh4", "space_group": "P4/mmm", "property": "Bader charges", "method": {"name": "r²SCAN, with Bader's analysis of the density", "program": "our DFT code", "known_error": "In our tests on over 100 crystals, our DFT code's and VASP's mean charges of an element differed by 0.01 e in the median, and by about 0.3 e at most, in perchlorates, where our DFT code's match a calculation with all the electrons."}, "notes": ["A Bader charge is not an oxidation state: in a salt it's usually smaller, and in an alloy it also counts how the atoms share the space.", "Our own script averages the atoms' charges, and gives any maximum of the density on a bond between two like atoms of a non-metal or metalloid to those atoms.", "Electrons between the atoms, as in an electride, count as an atom's unless the density has a maximum there.", "The values leave out spin–orbit coupling."], "structure": {"cell": {"a": 3.23, "c": 16.432}, "sites": [["Hf", "1a", 0, 0, 0], ["Hf", "2g", 0, 0, 0.2009], ["Hf", "2g", 0, 0, 0.4013], ["Ru", "1d", 0.5, 0.5, 0.5], ["Rh", "2h", 0.5, 0.5, 0.1016], ["Rh", "2h", 0.5, 0.5, 0.3018]], "relaxed_in": "r²SCAN", "starting_structure": "a calculated one from the Alexandria database"}, "values": {"mean_charges_e": {"Hf": 1.6, "Ru": -1.6, "Rh": -1.61}, "mean_basin_volumes_Å3": {"Hf": 13.2, "Ru": 21.1, "Rh": 21.1}}, "ground_state": {"method": "r²SCAN", "program": "our DFT code", "energy_above_hull_meV_per_atom": 58, "magnetic_order": "none"}, "run_times": {"this_property": ["Our DFT code, r²SCAN single point with Bader charges (10 atoms, 484 k-points): 50 s on 4 vCPUs (Intel Xeon)."]}}